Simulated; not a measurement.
{"series": "Ions by the loss of X from SeFX, in the gas", "what_changes": "the ligand X", "about": "These values are gathered from the members' own records, and the series may have further members that aren't given here. A pair of members is compared in the methods that have both. The methods disagree on it if two put it in opposite orders, each by more than any stated margin, and it's otherwise too close to tell if one is within that margin. Signs are counted likewise. A percentage is null where the mean size is within the margin. Agreement between methods doesn't show that they're right.", "quantities": [{"quantity": "the threshold at 0 K of dissociative attachment, with the electron on what is lost, in eV", "methods_and_checks": ["A threshold is the least energy that an electron has to bring for the parts at rest, with no barrier or resonance calculated, and a negative one means that the step gives out energy. Single points in PySCF, in a triple-zeta basis with diffuse functions (quadruple zeta for CCSD(T)), on ωB97X-D3(BJ) structures, with a shared spin–orbit shift and, unless the value is vertical, zero-point energy. A member may never have been made. Each ion has the lowest form that any start reached. Other isomers weren't searched for, and may lie lower. Thresholds of attachment aren't checked against measurements."], "members": [{"member": "e⁻ + SeHF → SeF + H⁻ (X = H)", "ωB97M-V": 2.26, "PBE0-D3(BJ)": 2.4, "r²SCAN-D4": 2.35, "B2GP-PLYP-D3(BJ)": 2.45, "CCSD(T)": 2.35}, {"member": "e⁻ + SeEtF → SeF + C2H5⁻ (X = Et)", "ωB97M-V": 2.91, "PBE0-D3(BJ)": 3.04, "r²SCAN-D4": 2.96, "B2GP-PLYP-D3(BJ)": 2.96, "CCSD(T)": 2.92}, {"member": "e⁻ + Se(SiMe3)F → SeF + SiMe3⁻ (X = SiMe3, trimethylsilyl)", "ωB97M-V": 2.47, "PBE0-D3(BJ)": 2.58, "r²SCAN-D4": 2.57, "B2GP-PLYP-D3(BJ)": 2.56, "CCSD(T)": 2.44}, {"member": "e⁻ + SeF2 → SeF + F⁻ (X = F)", "ωB97M-V": 0.2, "PBE0-D3(BJ)": 0.25, "r²SCAN-D4": 0.28, "B2GP-PLYP-D3(BJ)": 0.12, "CCSD(T)": 0.23}], "agreement": {"margin": 0.05, "all methods": {"on_each_member's_sign": {"agree": 4, "disagree": 0}, "on_each_pair's_order": {"agree": 6, "disagree": 0}}, "PBE0-D3(BJ) against ωB97M-V": {"on_each_member's_sign": {"agree": 4, "disagree": 0}, "on_each_pair's_order": {"agree": 6, "disagree": 0}, "mean_difference": 0.107, "mean_absolute_difference_as_percent_of_the_mean_size": 5.5, "mean_absolute_difference_in_changes_between_members_as_percent_of_their_mean_size": 3.5}, "r²SCAN-D4 against ωB97M-V": {"on_each_member's_sign": {"agree": 4, "disagree": 0}, "on_each_pair's_order": {"agree": 6, "disagree": 0}, "mean_difference": 0.08, "mean_absolute_difference_as_percent_of_the_mean_size": 4.1, "mean_absolute_difference_in_changes_between_members_as_percent_of_their_mean_size": 1.9}, "B2GP-PLYP-D3(BJ) against ωB97M-V": {"on_each_member's_sign": {"agree": 4, "disagree": 0}, "on_each_pair's_order": {"agree": 6, "disagree": 0}, "mean_difference": 0.0625, "mean_absolute_difference_as_percent_of_the_mean_size": 5.2, "mean_absolute_difference_in_changes_between_members_as_percent_of_their_mean_size": 10.2}, "CCSD(T) against ωB97M-V": {"on_each_member's_sign": {"agree": 4, "disagree": 0}, "on_each_pair's_order": {"agree": 6, "disagree": 0}, "mean_difference": 0.025, "mean_absolute_difference_as_percent_of_the_mean_size": 2.0, "mean_absolute_difference_in_changes_between_members_as_percent_of_their_mean_size": 4.6}}}, {"quantity": "the threshold at 0 K of dissociative ionisation, in eV", "methods_and_checks": ["A threshold is the least energy that an electron has to bring for the parts at rest, with no barrier or resonance calculated, and a negative one means that the step gives out energy. Single points in PySCF, in a triple-zeta basis with diffuse functions (quadruple zeta for CCSD(T)), on ωB97X-D3(BJ) structures, with a shared spin–orbit shift and, unless the value is vertical, zero-point energy. A member may never have been made. Each ion has the lowest form that any start reached. Other isomers weren't searched for, and may lie lower. The check that follows covers only the members that are marked as within it. On 16 measured thresholds of dissociative ionisation (of halomethanes, three hydrides and three carbonyls), ωB97M-V is off by a mean of 0.25 eV (2.1%), which passes the limit of 3% that was set beforehand, as do its trends."], "members": [{"member": "e⁻ + SeHF → SeF⁺ + H + 2 e⁻ (X = H)", "ωB97M-V": 12.82, "PBE0-D3(BJ)": 12.76, "r²SCAN-D4": 12.76, "B2GP-PLYP-D3(BJ)": 12.71, "CCSD(T)": 12.85}, {"member": "e⁻ + SeEtF → SeF⁺ + C2H5 + 2 e⁻ (X = Et)", "ωB97M-V": 12.46, "PBE0-D3(BJ)": 12.42, "r²SCAN-D4": 12.25, "B2GP-PLYP-D3(BJ)": 12.37, "CCSD(T)": 12.47}, {"member": "e⁻ + Se(SiMe3)F → SeF⁺ + SiMe3 + 2 e⁻ (X = SiMe3, trimethylsilyl)", "ωB97M-V": 13.19, "PBE0-D3(BJ)": 13.07, "r²SCAN-D4": 12.99, "B2GP-PLYP-D3(BJ)": 13.08, "CCSD(T)": 13.12}, {"member": "e⁻ + SeF2 → SeF⁺ + F + 2 e⁻ (X = F)", "ωB97M-V": 13.34, "PBE0-D3(BJ)": 13.24, "r²SCAN-D4": 13.31, "B2GP-PLYP-D3(BJ)": 13.22, "CCSD(T)": 13.34}], "agreement": {"margin": 0.05, "all methods": {"on_each_member's_sign": {"agree": 4, "disagree": 0}, "on_each_pair's_order": {"agree": 6, "disagree": 0}}, "PBE0-D3(BJ) against ωB97M-V": {"on_each_member's_sign": {"agree": 4, "disagree": 0}, "on_each_pair's_order": {"agree": 6, "disagree": 0}, "mean_difference": -0.08, "mean_absolute_difference_as_percent_of_the_mean_size": 0.6, "mean_absolute_difference_in_changes_between_members_as_percent_of_their_mean_size": 9.3}, "r²SCAN-D4 against ωB97M-V": {"on_each_member's_sign": {"agree": 4, "disagree": 0}, "on_each_pair's_order": {"agree": 6, "disagree": 0}, "mean_difference": -0.125, "mean_absolute_difference_as_percent_of_the_mean_size": 1.0, "mean_absolute_difference_in_changes_between_members_as_percent_of_their_mean_size": 22.6}, "B2GP-PLYP-D3(BJ) against ωB97M-V": {"on_each_member's_sign": {"agree": 4, "disagree": 0}, "on_each_pair's_order": {"agree": 6, "disagree": 0}, "mean_difference": -0.107, "mean_absolute_difference_as_percent_of_the_mean_size": 0.8, "mean_absolute_difference_in_changes_between_members_as_percent_of_their_mean_size": 3.0}, "CCSD(T) against ωB97M-V": {"on_each_member's_sign": {"agree": 4, "disagree": 0}, "on_each_pair's_order": {"agree": 6, "disagree": 0}, "mean_difference": -0.0075, "mean_absolute_difference_as_percent_of_the_mean_size": 0.2, "mean_absolute_difference_in_changes_between_members_as_percent_of_their_mean_size": 10.3}}}, {"quantity": "the threshold at 0 K of dissociative attachment, with the electron on what remains, in eV", "methods_and_checks": ["A threshold is the least energy that an electron has to bring for the parts at rest, with no barrier or resonance calculated, and a negative one means that the step gives out energy. Single points in PySCF, in a triple-zeta basis with diffuse functions (quadruple zeta for CCSD(T)), on ωB97X-D3(BJ) structures, with a shared spin–orbit shift and, unless the value is vertical, zero-point energy. A member may never have been made. Each ion has the lowest form that any start reached. Other isomers weren't searched for, and may lie lower. Thresholds of attachment aren't checked against measurements."], "members": [{"member": "e⁻ + SeHF → SeF⁻ + H (X = H)", "ωB97M-V": 0.82, "PBE0-D3(BJ)": 0.82, "r²SCAN-D4": 0.85, "B2GP-PLYP-D3(BJ)": 0.78, "CCSD(T)": 0.83}, {"member": "e⁻ + SeEtF → SeF⁻ + C2H5 (X = Et)", "ωB97M-V": 0.46, "PBE0-D3(BJ)": 0.48, "r²SCAN-D4": 0.35, "B2GP-PLYP-D3(BJ)": 0.44, "CCSD(T)": 0.46}, {"member": "e⁻ + Se(SiMe3)F → SeF⁻ + SiMe3 (X = SiMe3, trimethylsilyl)", "ωB97M-V": 1.19, "PBE0-D3(BJ)": 1.13, "r²SCAN-D4": 1.08, "B2GP-PLYP-D3(BJ)": 1.15, "CCSD(T)": 1.11}, {"member": "e⁻ + SeF2 → SeF⁻ + F (X = F)", "ωB97M-V": 1.33, "PBE0-D3(BJ)": 1.3, "r²SCAN-D4": 1.4, "B2GP-PLYP-D3(BJ)": 1.29, "CCSD(T)": 1.33}], "agreement": {"margin": 0.05, "all methods": {"on_each_member's_sign": {"agree": 4, "disagree": 0}, "on_each_pair's_order": {"agree": 6, "disagree": 0}}, "PBE0-D3(BJ) against ωB97M-V": {"on_each_member's_sign": {"agree": 4, "disagree": 0}, "on_each_pair's_order": {"agree": 6, "disagree": 0}, "mean_difference": -0.0175, "mean_absolute_difference_as_percent_of_the_mean_size": 2.9, "mean_absolute_difference_in_changes_between_members_as_percent_of_their_mean_size": 9.1}, "r²SCAN-D4 against ωB97M-V": {"on_each_member's_sign": {"agree": 4, "disagree": 0}, "on_each_pair's_order": {"agree": 6, "disagree": 0}, "mean_difference": -0.03, "mean_absolute_difference_as_percent_of_the_mean_size": 8.4, "mean_absolute_difference_in_changes_between_members_as_percent_of_their_mean_size": 22.8}, "B2GP-PLYP-D3(BJ) against ωB97M-V": {"on_each_member's_sign": {"agree": 4, "disagree": 0}, "on_each_pair's_order": {"agree": 6, "disagree": 0}, "mean_difference": -0.035, "mean_absolute_difference_as_percent_of_the_mean_size": 3.7, "mean_absolute_difference_in_changes_between_members_as_percent_of_their_mean_size": 2.0}, "CCSD(T) against ωB97M-V": {"on_each_member's_sign": {"agree": 4, "disagree": 0}, "on_each_pair's_order": {"agree": 6, "disagree": 0}, "mean_difference": -0.0175, "mean_absolute_difference_as_percent_of_the_mean_size": 2.4, "mean_absolute_difference_in_changes_between_members_as_percent_of_their_mean_size": 9.1}}}]}